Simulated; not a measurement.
{"formula": "WMn4Ru", "space_group": "F-43m", "property": "orbital make-up of the electronic states", "method": {"name": "r²SCAN, with Löwdin's projections of the states", "program": "our DFT code", "known_error": "In our tests on 61 crystals, our DFT code and VASP agreed within 0.05 eV on a centre and 1 point on a share nine times in ten, but another choice of orbitals often changes a share by 10 to 60% of itself, and typically moves a centre by 0.1 eV, or by 0.3 for an early metal's d and 0.7 for a metal's p."}, "notes": ["Our DFT code projects the states on free atoms' orbitals, made orthogonal by Löwdin's method, and our own script averages over energy, so counts and shares are approximate.", "A shell's centre is the mean energy of the middle 80% of its filled states, over all its element's atoms, and its marks are the means around their 10% and 90% points. Its count includes its share of the bonds, so a formally empty shell has one too.", "Energies are from the Fermi level, and states are counted down to −12 eV, or −17 for W 5d. A shell may have gaps between its marks, so its centre is a mean and needn't be a level. Weight in a distant band can pull a mark far out, and the centre too.", "Densities of states are of both spins, and are converged to about 5%, except beside narrow peaks and in dips. Those at the Fermi level are averaged over about 0.1 eV, so beside a steep edge they take in its tail.", "The rest of the states lies in shells that aren't named, such as most elements' outer s, or in no orbital, as between the atoms. Most metals' empty p shells aren't projected on, so their neighbours' counts and shares take in part of that weight.", "These states are calculated without spin–orbit coupling, which would split W 5d.", "The remaining notes are on the crystal's structure and ground state.", "r²SCAN can give a metal moments that are too large, or that the real one lacks, and can choose the wrong order."], "caution": "The crystal's structure or ground state is in some doubt; see the notes after the results.", "structure": {"cell": {"a": 6.711}, "sites": [["W", "4a", 0, 0, 0], ["Mn", "16e", 0.6246, 0.6246, 0.6246], ["Ru", "4c", 0.25, 0.25, 0.25]], "relaxed_in": "r²SCAN", "starting_structure": "a calculated one from the Alexandria database"}, "values": {"filled_shells": {"W 5d": {"electrons_per_atom": 5.1, "centre_eV": -2.76, "lower_mark_eV": -5.1, "upper_mark_eV": -0.7}, "Mn 3d": {"electrons_per_atom": 5.8, "centre_eV": -2.76, "lower_mark_eV": -4.8, "upper_mark_eV": -0.7}, "Ru 4d": {"electrons_per_atom": 7.3, "centre_eV": -2.84, "lower_mark_eV": -5.0, "upper_mark_eV": -0.8}}, "states_at_the_fermi_level_per_eV_per_atom": 0.8, "mean_states_per_eV_per_atom_in_ranges_from_the_fermi_level": {"−1.5 to 0 eV": 1.08, "−0.3 to 0 eV": 0.74, "0 to 0.3 eV": 0.84, "0 to 1.5 eV": 1.14}, "shares_at_the_fermi_level_percent": {"Mn 3d": 64, "Ru 4d": 16, "W 5d": 12, "the rest": 8}, "states_at_the_fermi_level_per_eV_per_atom_of_its_element": {"W 5d": 0.58, "Mn 3d": 0.77, "Ru 4d": 0.75}}, "ground_state": {"method": "r²SCAN", "program": "our DFT code", "energy_above_hull_meV_per_atom": 237, "magnetic_order": "antiferromagnetic"}, "notes_on_the_results": {"notes": ["Within 1.5 eV of the Fermi level the density of states, per eV and atom and averaged over about 0.1 eV, is highest (1.58) at +0.85 eV. Within 1.5 eV of the Fermi level it is lowest (0.67) at −0.10 eV.", "The remaining notes are on the crystal's structure and ground state.", "In its magnetic order, a distortion strains the crystal by up to 1.5%, which is averaged out in the structure that is given."]}, "run_times": {"this_property": ["Our DFT code, r²SCAN single point with density of states (6 atoms, 11×11×11 k-mesh, 19×19×19 k-mesh for the density of states, spin-polarised): 2.1 min on 16 vCPUs (AMD EPYC)."]}}